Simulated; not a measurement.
{"formula": "GdNbO4", "space_group": "C2/c", "property": "magnetic ordering temperature, exchange couplings and magnons", "method": {"name": "r²SCAN fit to collinear orders' energies, with a classical Monte Carlo", "program": "The DFT code and UppASD 6.0.2", "known_error": "Our tests had too few crystals with such spins to give its error."}, "notes": ["The couplings are from the energies of collinear orders, with the relaxed crystal held. 16 runs were made, in cells of up to 24 atoms. The k-meshes have 30 to 60 points.", "The magnons are from linear spin-wave theory without anisotropy.", "The Curie–Weiss temperature is much rougher than an ordering temperature, and can have the wrong sign where couplings compete.", "A coupling's neighbours are the number of such pairs that an atom of its first site has, on average.", "With the same couplings, quantum spins S would have mean-field and Curie–Weiss temperatures (S + 1)/S times as large as these classical ones.", "The model leaves out the spins' dipolar energy, which matters where they order at a few kelvin.", "The remaining notes are on the crystal's structure and ground state.", "In a wide-gap oxide of Ti, V, Nb, Ta, Mo or W, the gap in r²SCAN is typically 0 to 15% below the measured edge of absorption, by our tests.", "r²SCAN can choose the wrong magnetic order, or give one to a crystal that really has none."], "values": {"neel_temperature_K": 2.1, "mean_field_temperature_K": 3.4, "curie_weiss_temperature_K": -3.7, "model_keeps_the_order": true, "magnon_bandwidth_meV": 0.25, "fastest_magnon_speed_km_per_s": 0.11, "slowest_magnon_speed_km_per_s": 0.07, "mean_spins_with_what_they_induce_μB": {"Gd": 7.0}, "chief_couplings": [{"pair": "Gd–Gd", "distance_Å": 3.8, "neighbours": 2, "spins": "opposed", "J_meV": -0.26}, {"pair": "Gd–Gd", "distance_Å": 3.84, "neighbours": 2, "spins": "opposed", "J_meV": -0.19}, {"pair": "Gd–Gd", "distance_Å": 5.13, "neighbours": 2, "spins": "parallel", "J_meV": 0.01}, {"pair": "Gd–Gd", "distance_Å": 5.36, "neighbours": 2, "spins": "parallel", "J_meV": -0.02}, {"pair": "Gd–Gd", "distance_Å": 6.23, "neighbours": 2, "spins": "opposed", "J_meV": 0.0}, {"pair": "Gd–Gd", "distance_Å": 6.45, "neighbours": 2, "spins": "opposed", "J_meV": -0.01}, {"pair": "Gd–Gd", "distance_Å": 6.61, "neighbours": 4, "spins": "parallel", "J_meV": 0.0}]}, "structure": {"cell": {"a": 7.151, "b": 11.12, "c": 5.127, "beta": 131.62}, "sites": [["Gd", "4e", 0, 0.1286, 0.25], ["Nb", "4e", 0, 0.6072, 0.25], ["O", "8f", 0.1571, 0.2909, 0.6611], ["O", "8f", 0.2444, 0.4674, 0.1968]], "relaxed_in": "r²SCAN", "starting_structure": "a calculated one from the Materials Project"}, "measured": ["The measured magnetic order is antiferromagnetic, at low temperature (quoted by Kelly et al., arXiv:2203.01658, 2022).", "The measured Néel temperature is 1.67 K (quoted by Kelly et al., arXiv:2203.01658, 2022).", "A real order can be non-collinear, or repeat over a longer distance than any of the few arrangements that are calculated."], "ground_state": {"method": "r²SCAN", "program": "dft", "energy_above_hull_meV_per_atom": 0, "magnetic_order": "antiferromagnetic"}, "notes_on_the_results": {"notes": ["They are fitted to E = −Σ J e·e over pairs of unit vectors, so a positive J favours parallel spins. There are 7 couplings, out to 6.6 Å, which take in those of longer bonds. The fit has no separate term for one bond within that reach. The fit misses the energies by 0.00 meV per spin, where those energies span 0.92 meV per spin.", "All of one atom's couplings add up to: Gd +0.88 meV. In such a sum each counts as positive where it favours this order. In the model, parallel spins lie 0.92 meV per spin above this order, with the structure held.", "In the model this order is stable against every small turn, so no spiral, canting or other order lies lower."]}, "run_times": {"this_property": ["r²SCAN single point, 7 runs (spin-polarised): from 20 s (12 atoms, 60 k-points) to 82 s (24 atoms, 32 k-points) on 4 vCPUs, summing to 6.2 min.", "r²SCAN single point, 9 runs (24 atoms, spin-polarised): from 13 s to 24 s (both of those: 32 k-points) on 16 vCPUs, summing to 2.7 min.", "UppASD, classical Heisenberg Monte Carlo temperature scan with the model's ground state and spin waves (2 spins and 16 couplings per cell, supercells of some thousands of spins): 18 s on 16 vCPUs (AMD EPYC).", "Together these used 72 vCPU-minutes."]}}